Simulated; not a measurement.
{"material": "amorphous SiO₂/largely crystalline HfO₂ with an oxide layer of 75% Po and 25% In", "family": "dipole layers between amorphous silica and largely crystalline hafnia", "design": {"dopant": "Po", "codopant": "In", "share": 25}, "added_cations_1e14_per_cm2": {"In": 1.81, "Po": 5.44}, "method": "Learned potentials made this structure. NEP89 quenched the two films, and PET-MAD relaxed them, and then, with every mass set to 25 u, melted the middle of the stack at 5000 K, held it at 3200 K for 4.5 ps, cooled it to 1400 K in 9 ps and then to 100 K, and relaxed it. r²SCAN at 500 eV (PAW, Γ point, dipole correction) then relaxed it for up to 12 steps, towards 0.12 eV/Å. Atoms tagged 0 stayed where the potentials put them, and those tagged 2 moved as one body. The undoped stacks' and crystalline oxides' values were calculated beforehand in the DFT code, with the same PAW files. A threshold shift is the vacuum step of a blank, which is the same stack with a layer of HfO₂, less this stack's.", "check_against_measurements": "This method missed its check: for six elements, differences between mean shifts were 0.32 V off, where 0.25 was allowed and predicting no change gives 0.44. That supports a large change's direction, and not its size. The other quantities are unchecked. No measured shift was compared for In. No measured shift was compared for Po.", "limits": "There is no silicon channel, gate metal or fixed charge, and the layer was put at the interface by hand. The potentials have no explicit long-range electrostatics. PET-MAD's energies favour large dipoles more than r²SCAN's do, so it probably exaggerates differences between layers. The slab's free faces can set its gap. The melt's height is fixed by an assumed volume for each oxide, which the added thickness mostly repeats.", "note": "This is one small glass. Its step scatters from glass to glass by 0.6 to 1.2 V, depending on the layer, so only the mean of many is a prediction. A state's shares are as the DFT code divides it among the atoms, and another division would give other shares.", "zero_of_the_shifts": "The blank only adds HfO₂ to HfO₂, which should shift nothing, yet its vacuum step lies 0.26 ± 0.05 V from that of the stack with no layer, for an unknown cause. So the zero of these shifts is unsure by about that much, and those from the blank were mostly more negative than the measured ones.", "threshold_shift_of_all_cells_V": {"mean": -0.716, "standard_error": 0.068, "cells": 125, "mean_from_the_stack_with_no_layer": -0.455}, "r2SCAN": {"vacuum_step_hafnia_less_silica_eV": -1.18, "slab_gap_eV": 3.143, "highest_filled_state_shares": {"Si": 0.04, "O": 0.95, "Hf": 0.0, "Po": 0.0, "In": 0.0}, "lowest_empty_state_shares": {"Si": 0.03, "O": 0.47, "Hf": 0.0, "Po": 0.49, "In": 0.0}, "threshold_shift_V": -0.661, "largest_force_left_eV_per_angstrom": 0.196, "dopants": {"In": {"effective_coordination_number": 4.83, "oxygen_bond_angstrom": 2.139, "share_of_its_oxygens_on_Si": 0.25, "share_of_its_oxygens_on_Hf": 0.5}, "Po": {"effective_coordination_number": 3.59, "oxygen_bond_angstrom": 2.069, "share_of_its_oxygens_on_Si": 0.2, "share_of_its_oxygens_on_Hf": 0.55}}, "Si_O_Si_bridges": 44, "oxygens_on_one_Si": 9, "O_O_bonds": 0}, "structure_from_the_learned_potentials": {"cell_angstrom": [10.5, 10.5, 30.0], "elements": "Si O O O O Si Si O O O Si O Si O O Si Si O Si Si O O O O O O O Si O O Si O O O O O O O Si O Si Si O O Si O Si O O O O Si O O O O Si O O O Si O O Si O O Si O O Si Si Si O O O O Hf O O Hf Hf O O O O O Hf O O O O O Hf O O O Hf O O O O O O Hf O O Hf Hf Hf O O O O O Hf O O Hf Hf Hf O O Hf O O Hf O O O O Hf Hf O O Hf O Hf O Hf Hf O Hf Hf O O O O O O Po In O Po O Po Po Po Po O In O O O O O O O", "tags": "11111010010010001101010101001101001111001001101010010010000111100101101111211121121112111212112221221111212212122111111222222121212211222212222211111111111111111111111", "positions_angstrom": [[7.314, 0.399, 15.613], [6.548, 7.63, 12.256], [1.591, 8.14, 11.605], [8.753, 8.286, 13.489], [7.102, 9.752, 16.725], [1.683, 9.349, 6.152], [9.377, 6.471, 9.862], [3.358, 4.165, 8.747], [4.925, 0.256, 5.909], [8.776, 7.522, 10.944], [9.61, 0.079, 6.336], [5.833, 0.377, 8.376], [2.815, 1.726, 11.668], [0.012, 7.313, 9.028], [5.95, 8.423, 5.58], [5.747, 9.278, 8.646], [8.52, 2.678, 10.176], [5.944, 0.858, 14.756], [7.364, 8.308, 6.424], [4.785, 0.5, 13.669], [2.105, 6.207, 7.995], [0.151, 4.468, 12.776], [8.967, 1.576, 6.158], [8.565, 0.129, 14.553], [4.511, 8.769, 7.7], [5.634, 9.0, 10.196], [7.072, 8.589, 8.007], [4.584, 9.181, 6.106], [7.666, 1.647, 11.195], [2.339, 0.209, 11.966], [1.116, 0.447, 8.457], [4.148, 1.747, 12.723], [8.209, 4.13, 6.848], [3.106, 8.949, 5.428], [7.173, 4.285, 17.143], [0.325, 9.197, 14.801], [7.48, 3.97, 10.362], [5.652, 10.154, 12.576], [8.014, 2.541, 7.08], [8.266, 6.064, 8.748], [8.137, 7.286, 12.398], [0.682, 6.831, 7.623], [0.907, 7.991, 6.545], [10.322, 10.039, 12.37], [5.514, 8.779, 11.773], [1.533, 2.036, 8.442], [9.608, 9.626, 13.791], [8.243, 2.182, 8.652], [1.676, 4.851, 10.393], [2.145, 10.183, 7.464], [6.48, 2.259, 6.672], [1.15, 9.739, 11.454], [10.131, 0.107, 7.893], [10.202, 5.732, 6.967], [3.553, 10.259, 14.402], [7.892, 6.78, 6.255], [8.597, 5.654, 7.199], [3.987, 2.076, 7.482], [8.492, 9.428, 6.016], [9.863, 5.161, 10.577], [9.431, 4.923, 13.719], [3.456, 6.616, 10.211], [10.059, 2.759, 10.601], [5.31, 1.259, 7.113], [0.48, 10.253, 5.458], [3.486, 1.899, 10.143], [3.064, 2.584, 8.68], [1.039, 10.218, 9.908], [4.074, 8.222, 12.151], [2.675, 5.5, 9.315], [2.938, 7.192, 11.67], [0.504, 4.023, 11.23], [5.424, 0.273, 18.886], [5.344, 5.455, 19.051], [1.925, 9.408, 22.758], [2.018, 8.498, 19.092], [7.094, 9.53, 18.815], [3.714, 2.056, 15.915], [8.924, 9.408, 22.756], [3.812, 9.47, 19.154], [1.955, 6.993, 20.493], [3.676, 9.081, 24.57], [7.09, 8.103, 20.572], [3.752, 2.729, 20.689], [0.206, 0.662, 20.775], [1.921, 1.435, 22.556], [0.18, 4.588, 19.032], [9.221, 3.069, 19.047], [3.615, 5.54, 20.964], [5.424, 4.156, 22.756], [7.145, 2.802, 20.55], [8.925, 4.16, 22.76], [5.441, 6.926, 20.45], [5.244, 7.301, 15.048], [3.674, 1.389, 24.51], [0.173, 6.641, 24.521], [3.676, 0.02, 23.04], [1.552, 3.211, 19.578], [7.175, 6.64, 24.516], [1.926, 4.159, 22.755], [0.164, 5.566, 20.9], [7.147, 0.274, 20.867], [5.355, 2.98, 18.713], [5.468, 1.625, 20.377], [0.177, 3.83, 24.57], [0.046, 8.09, 20.46], [5.424, 7.935, 24.146], [0.174, 0.022, 23.041], [7.133, 4.313, 19.174], [7.173, 3.83, 24.572], [2.52, 0.596, 18.56], [0.174, 9.083, 24.569], [8.922, 1.436, 22.56], [8.678, 0.335, 18.801], [3.589, 4.245, 19.354], [7.496, 1.823, 16.4], [3.694, 0.204, 20.889], [8.808, 1.515, 20.348], [8.77, 6.948, 20.436], [8.924, 7.936, 24.147], [8.926, 6.687, 22.562], [3.676, 6.639, 24.518], [5.424, 2.684, 24.146], [5.422, 1.435, 22.56], [0.174, 1.389, 24.513], [2.073, 1.472, 20.37], [7.173, 9.081, 24.571], [2.489, 6.655, 15.636], [5.422, 6.683, 22.563], [8.828, 5.577, 18.966], [8.924, 2.684, 24.146], [1.924, 7.937, 24.15], [8.692, 8.22, 18.74], [7.155, 5.548, 20.922], [0.175, 5.274, 23.047], [5.425, 9.406, 22.754], [3.675, 5.273, 23.045], [7.175, 1.388, 24.517], [0.669, 7.364, 15.513], [7.175, 5.271, 23.044], [1.923, 6.687, 22.565], [1.925, 2.684, 24.142], [7.176, 0.022, 23.043], [3.674, 3.83, 24.57], [6.0, 3.819, 12.926], [0.324, 4.272, 16.976], [4.554, 4.558, 15.214], [1.109, 1.949, 15.909], [3.765, 8.048, 20.692], [4.2, 7.06, 16.742], [5.573, 3.023, 16.537], [3.038, 5.994, 12.801], [2.108, 3.763, 15.765], [10.084, 5.991, 14.763], [0.038, 9.173, 18.655], [5.976, 2.852, 11.207], [5.036, 5.69, 13.619], [2.537, 0.373, 16.139], [0.235, 7.604, 17.347], [8.945, 3.343, 16.477], [1.988, 5.703, 18.974], [5.404, 8.155, 18.697], [8.826, 3.679, 14.496], [8.239, 5.777, 12.952], [1.731, 2.855, 11.859], [3.254, 4.098, 17.367], [3.641, 9.017, 17.002]]}, "structure_after_r2SCAN": {"cell_angstrom": [10.5, 10.5, 30.0], "elements": "Si O O O O Si Si O O O Si O Si O O Si Si O Si Si O O O O O O O Si O O Si O O O O O O O Si O Si Si O O Si O Si O O O O Si O O O O Si O O O Si O O Si O O Si O O Si Si Si O O O O Hf O O Hf Hf O O O O O Hf O O O O O Hf O O O Hf O O O O O O Hf O O Hf Hf Hf O O O O O Hf O O Hf Hf Hf O O Hf O O Hf O O O O Hf Hf O O Hf O Hf O Hf Hf O Hf Hf O O O O O O Po In O Po O Po Po Po Po O In O O O O O O O", "tags": "11111010010010001101010101001101001111001001101010010010000111100101101111211121121112111212112221221111212212122111111222222121212211222212222211111111111111111111111", "positions_angstrom": [[7.265, 0.719, 15.461], [6.787, 8.163, 12.484], [1.698, 8.26, 11.682], [9.163, 8.47, 13.552], [7.083, 10.105, 16.605], [1.683, 9.349, 6.152], [9.339, 6.556, 9.875], [3.358, 4.165, 8.747], [4.925, 0.256, 5.909], [8.784, 7.689, 10.926], [9.61, 0.079, 6.336], [5.833, 0.377, 8.376], [2.808, 1.858, 11.636], [0.012, 7.313, 9.028], [5.95, 8.423, 5.58], [5.747, 9.278, 8.646], [8.441, 2.773, 10.146], [5.961, 1.014, 14.511], [7.364, 8.308, 6.424], [4.688, 0.741, 13.568], [2.105, 6.207, 7.995], [0.103, 4.423, 12.794], [8.967, 1.576, 6.158], [8.542, 0.42, 14.41], [4.511, 8.769, 7.7], [5.686, 8.945, 10.185], [7.072, 8.589, 8.007], [4.584, 9.181, 6.106], [7.59, 1.837, 11.256], [2.444, 0.307, 11.911], [1.116, 0.447, 8.457], [4.068, 2.062, 12.727], [8.209, 4.13, 6.848], [3.106, 8.949, 5.428], [7.102, 4.686, 17.057], [0.435, 9.801, 14.793], [7.403, 4.076, 10.223], [5.389, 10.46, 12.31], [8.014, 2.541, 7.08], [8.266, 6.064, 8.748], [8.309, 7.588, 12.462], [0.682, 6.831, 7.623], [0.907, 7.991, 6.545], [10.392, 10.291, 12.274], [5.574, 8.97, 11.774], [1.533, 2.036, 8.442], [9.711, 10.02, 13.74], [8.243, 2.182, 8.652], [1.615, 4.898, 10.357], [2.145, 10.183, 7.464], [6.48, 2.259, 6.672], [1.239, 9.846, 11.447], [10.131, 0.107, 7.893], [10.202, 5.732, 6.967], [3.472, 10.527, 14.322], [7.892, 6.78, 6.255], [8.597, 5.654, 7.199], [3.987, 2.076, 7.482], [8.492, 9.428, 6.016], [9.818, 5.316, 10.708], [9.506, 5.138, 13.732], [3.439, 6.628, 10.224], [9.985, 2.896, 10.516], [5.31, 1.259, 7.113], [0.48, 10.253, 5.458], [3.529, 1.962, 10.138], [3.064, 2.584, 8.68], [1.094, 10.215, 9.891], [4.255, 8.153, 12.171], [2.675, 5.5, 9.315], [3.005, 7.245, 11.689], [0.438, 4.094, 11.215], [5.369, 0.809, 18.783], [5.233, 6.016, 18.893], [1.839, 10.017, 22.633], [1.978, 8.96, 18.826], [7.022, 10.034, 18.703], [3.872, 2.29, 15.851], [8.837, 10.017, 22.631], [3.715, 10.047, 19.07], [1.889, 7.546, 20.345], [3.589, 9.691, 24.446], [7.001, 8.671, 20.44], [3.659, 3.289, 20.557], [0.113, 1.198, 20.663], [1.834, 2.045, 22.431], [0.113, 5.145, 18.929], [9.192, 3.525, 18.814], [3.527, 6.118, 20.812], [5.338, 4.766, 22.631], [7.098, 3.362, 20.386], [8.839, 4.769, 22.635], [5.338, 7.478, 20.335], [5.257, 7.722, 15.026], [3.587, 1.998, 24.386], [0.087, 7.25, 24.396], [3.589, 0.63, 22.915], [1.422, 3.771, 19.542], [7.088, 7.249, 24.391], [1.839, 4.769, 22.63], [0.088, 6.152, 20.764], [7.084, 0.849, 20.742], [5.255, 3.522, 18.627], [5.39, 2.183, 20.268], [0.09, 4.439, 24.445], [-0.002, 8.654, 20.294], [5.338, 8.545, 24.021], [0.087, 0.632, 22.916], [7.0, 4.881, 19.05], [7.086, 4.44, 24.447], [2.378, 1.102, 18.482], [0.087, 9.693, 24.444], [8.836, 2.046, 22.435], [8.625, 0.822, 18.664], [3.487, 4.771, 19.21], [7.365, 2.169, 16.213], [3.622, 0.788, 20.772], [8.736, 2.03, 20.208], [8.691, 7.502, 20.313], [8.837, 8.546, 24.022], [8.839, 7.297, 22.437], [3.589, 7.249, 24.393], [5.337, 3.294, 24.021], [5.335, 2.044, 22.435], [0.087, 1.999, 24.388], [1.969, 2.028, 20.272], [7.086, 9.69, 24.446], [2.453, 7.386, 15.518], [5.336, 7.292, 22.438], [8.738, 6.073, 18.881], [8.838, 3.294, 24.021], [1.837, 8.546, 24.025], [8.623, 8.718, 18.608], [7.042, 6.138, 20.788], [0.088, 5.884, 22.922], [5.339, 10.016, 22.629], [3.589, 5.883, 22.92], [7.088, 1.998, 24.392], [0.584, 7.849, 15.313], [7.088, 5.881, 22.92], [1.836, 7.297, 22.44], [1.838, 3.294, 24.017], [7.089, 0.632, 22.918], [3.588, 4.44, 24.445], [6.006, 4.21, 12.79], [0.242, 4.781, 16.898], [4.551, 4.916, 15.2], [1.092, 2.478, 15.758], [3.669, 8.639, 20.594], [4.144, 7.7, 16.662], [5.508, 3.406, 16.481], [3.115, 6.064, 12.831], [1.86, 4.332, 15.685], [10.432, 6.16, 14.606], [-0.038, 9.642, 18.458], [5.938, 3.066, 11.202], [5.101, 6.004, 13.664], [2.542, 0.838, 16.032], [0.095, 8.052, 17.137], [8.864, 3.62, 16.582], [1.903, 6.242, 18.815], [5.297, 8.676, 18.579], [8.787, 4.044, 14.62], [8.344, 6.085, 13.028], [1.636, 2.887, 11.752], [3.057, 4.411, 17.27], [3.749, 9.697, 16.898]]}, "run_times": ["melt and quench of 2 cells with the learned potential PET-MAD, 64 runs (167 atoms): 2,156 to 4,934 s each on 4 vCPUs (AMD EPYC, Intel Xeon).", "r²SCAN relaxation, 125 runs (167 atoms): 555 to 2,486 s each on 16 vCPUs (AMD EPYC, Intel Xeon).", "HSE06 single point, 4 runs (167 atoms): 668 to 1,699 s each on 16 vCPUs (AMD EPYC, Intel Xeon)."]}